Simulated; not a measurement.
{"formula": "LaMo2Ge2C", "space_group": "P4/mmm", "property": "Bader charges", "method": {"name": "r²SCAN, with Bader's analysis of the density", "program": "our DFT code", "known_error": "In our tests on over 100 crystals, our DFT code's and VASP's mean charges of an element differed by 0.01 e in the median, and by about 0.3 e at most, in perchlorates, where our DFT code's match a calculation with all the electrons."}, "notes": ["A Bader charge is not an oxidation state: in a salt it's usually smaller, and in an alloy it also counts how the atoms share the space.", "Our own script averages the atoms' charges, and gives any maximum of the density on a bond between two like atoms of a non-metal or metalloid to those atoms.", "Electrons between the atoms, as in an electride, count as an atom's unless the density has a maximum there."], "structure": {"cell": {"a": 4.257, "c": 5.628}, "sites": [["La", "1a", 0, 0, 0], ["Mo", "2e", 0, 0.5, 0.5], ["Ge", "2h", 0.5, 0.5, 0.2231], ["C", "1b", 0, 0, 0.5]], "relaxed_in": "r²SCAN", "starting_structure": "a calculated one from the Alexandria database"}, "values": {"mean_charges_e": {"La": 1.55, "Mo": 0.71, "Ge": -0.74, "C": -1.5}, "mean_basin_volumes_Å3": {"La": 20.8, "Mo": 15.2, "Ge": 19.7, "C": 11.5}}, "ground_state": {"method": "r²SCAN", "program": "our DFT code", "energy_above_hull_meV_per_atom": 11, "magnetic_order": "none"}, "run_times": {"this_property": ["Our DFT code, r²SCAN single point with Bader charges (6 atoms, 864 k-points): 20 s on 4 vCPUs (AMD EPYC)."]}}